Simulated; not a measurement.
{"step": "the O vacancy + H₂ → 2 H on its cations", "site": "a vacancy of O", "place": "0.0 Å into the amorphous Al₂O₃ from interface 2, the lower cation-terminated (001) face of In₀.₅Ga₀.₅As under Al₂O₃", "stack": "Al₂O₃ on cation-terminated In₀.₅Ga₀.₅As(001)", "series": ["the reactions of one O vacancy (at O128, a vacancy of O) in a stack of Al₂O₃ on cation-terminated In₀.₅Ga₀.₅As(001), by the reagent"], "model": "The clean cell has 262 atoms and is 11.8 × 11.7 Å in the plane. It repeats 19 Å of In₀.₅Ga₀.₅As and 13 Å of amorphous Al₂O₃, with no vacuum. The cell is a periodic stack of 19 Å of In₀.₅Ga₀.₅As(001), at its own r²SCAN lattice in the plane, and 13 Å of amorphous Al₂O₃, of about 3.2 g/cm³. The alloy is ordered, with In and Ga in alternate planes that are normal to the interface. The channel's two faces have 19 In–O, 14 Ga–O and 2 Ga–H bonds. The film has just enough oxygen to close every shell. The learned potentials NEP89 and PET-MAD melted the film and cooled it over about 140 ps, with restraints that kept the faces' chosen bonds, the layers and a small dipole, and kept it from crystallising. It was chosen from several such quenches for a clean gap and a weak field in the channel, in r²SCAN. r²SCAN made and undid 12 defects in it, to let it settle, and relaxed its atoms and its period. A real interface has many local structures, and this is only one model. The disorder of so small a cell leaves a built-in field of about 0.5 V/nm in the film, in HSE06, which shifts its levels with depth.", "method": "Plane-wave PAW DFT in our DFT code, with waves that fade out about a cutoff of 510 eV and end at 561, the one k-point (¼, ¼, ¼) and 0.01 eV of Gaussian smearing. A model of springs sketched routes for this step, with its possible partners and the sides from which they meet. A learned potential followed those, and proposed 4 routes. The meta-GGA r²SCAN took a single point at each one's top, and relaxed the ends of each, with all atoms free in a fixed lattice. It ran a climbing-image nudged elastic band of five inner images on 3 of them, and the one with about the lowest top is given, with a preference for the named bonds and for low ends. The screened hybrid HSE06 then relaxed that route's ends and band again. The values in the double range-separated hybrid HISS are single points on HSE06's structures. The values in r²SCAN+rVV10 and the GGA RPBE are single points on r²SCAN's structures. The periodic images of each stage's fitted dipole are removed by this study's own model of layered dielectrics. Every functional's start, top and end were solved with a search for lower electronic states. This is one step at one site of one model, and another mechanism can be lower. The energies have no vibrations, tunnelling or temperature.", "known_errors": "Against 10 measured activation energies of H₂'s reaction with dangling bonds and of the H's loss, with zero-point terms, HSE06 was 0.35 eV off on average (16% of their size). That missed our marks, but beat predicting no change between like cases. The others' mean misses were: HISS 0.36 eV (17%), r²SCAN 0.39 eV (18%). At the Si and Ge of a channel, its barriers counted from H₂ in the gas were on average 0.33 eV too low (21%), and its energies to free an H atom 0.48 eV too high (18%). Some of the measured barriers count from H₂ dissolved in the oxide, which could move that first error by 0.1 eV (6%) either way. Those are all in Si, SiGe, SiC or SiO₂, and no other material's, passivant's or step's energy was checked. In 162 cases drawn at random, a wider search from another seed found a top over 0.1 eV lower in r²SCAN for 11, by up to 1.05 eV (65% of its barrier). In 124 cases, VASP's r²SCAN barrier on the same structures differed by 0.01 eV on average (0.9%). A site alone was relaxed once from the clean stack's structure, with no search for lower forms. ", "notes": ["In r²SCAN another route's end, with the products placed otherwise, lies 0.17 eV under this one's, so the barrier from there is that much higher."], "conventions": "The reaction energy is the end's less the start's. Each is this route's own local minimum, with the reactants or the products side by side, and their lowest form can lie well under it. Atoms keep their numbers in the clean stack, but for added ones and the site's own H, which follow those, and z runs across the layers. Each near atom is given in one periodic image, so a bond may cross the cell's edge. An IAO charge is an atom's charge in our DFT code's intrinsic atomic orbitals.", "bonds_in_HSE06": {"broken": ["In3–Ga8", "H263–H264"], "formed": ["In3–H264", "Al140–H263", "Al144–H263"]}, "barrier_eV": {"HSE06": 0.75, "HISS": 0.81}, "reverse_barrier_eV": {"HSE06": 0.94, "HISS": 1.11}, "reaction_energy_eV": {"HSE06": -0.19, "HISS": -0.29}, "agreement_of_the_functionals": {"spread_of_the_barrier": "0.13 eV, or 17% of HSE06's barrier", "all_give_the_reaction_energy_one_sign": true}, "paths": {"HSE06": {"distance_along_it_angstrom": [0.0, 0.98, 1.08, 1.91, 3.04, 3.94, 4.7], "uncorrected_energy_eV": [0.0, 0.05, 0.05, 0.07, 0.67, -0.09, -0.29], "lengths_angstrom": {"In3–Ga8": [3.05, 3.04, 3.04, 3.1, 3.49, 3.77, 3.89], "In3–H263": [2.65, 2.88, 2.88, 2.78, 2.79, 2.95, 3.05], "In3–H264": [2.83, 2.54, 2.53, 2.49, 1.89, 1.79, 1.85], "Ga8–H264": [3.0, 3.41, 3.37, 2.77, 2.55, 2.19, 2.07], "Al140–H263": [2.56, 2.96, 3.02, 2.77, 2.11, 1.84, 1.83], "Al144–H263": [2.14, 2.18, 2.2, 2.15, 1.8, 1.67, 1.69], "H263–H264": [0.75, 0.75, 0.75, 0.75, 1.11, 2.03, 2.5]}}}, "rates": {"about": "Estimates as (kT/h) exp(−barrier/kT), with any zero-point term above, and with no entropy or tunnelling. They are for atoms that already lie as at that end, so the supply of a reactant isn't in them. A barrier under 0.15 eV has none, nor has a path with no top between its ends, or an end that is held or that lies over a dip. The isotope ratio is from the harmonic partition functions of the modes above. An error of 0.1 eV is a factor of 18 at 125 °C, and of 6 at 400 °C.", "forward at 125 °C": {"log10_per_second": {"HSE06": 5.0, "HISS": 4.2}, "spread_in_decades": 1.7, "rate_over_that_with_D_for_every_moving_H": 4.3}, "forward at 400 °C": {"log10_per_second": {"HSE06": 8.5, "HISS": 8.0}, "spread_in_decades": 1.0, "rate_over_that_with_D_for_every_moving_H": 2.7}, "reverse at 125 °C": {"log10_per_second": {"HSE06": 2.1, "HISS": -0.1}, "spread_in_decades": 4.4, "rate_over_that_with_D_for_every_moving_H": 2.2}, "reverse at 400 °C": {"log10_per_second": {"HSE06": 6.7, "HISS": 5.5}, "spread_in_decades": 2.6, "rate_over_that_with_D_for_every_moving_H": 1.7}}, "electrons_in_HSE06": {"gap of In₀.₅Ga₀.₅As, eV": 0.52, "start": {"iao_charges": {"H263": 0.05, "H264": 0.06, "Al140": 1.31, "Ga8": 0.53, "In3": 0.26}, "localised orbitals over the valence edge of In₀.₅Ga₀.₅As": [{"eV": 0.47, "spin": "both", "filling": 1.0, "largest_shares": {"In3": 0.26, "As14": 0.11, "As11": 0.06, "Ga8": 0.06}}]}, "top": {"iao_charges": {"H263": -0.19, "H264": 0.01, "Al140": 1.29, "Ga8": 0.59, "In3": 0.4}, "localised orbitals over the valence edge of In₀.₅Ga₀.₅As": [{"eV": 0.18, "spin": "both", "filling": 1.0, "largest_shares": {"H263": 0.18, "H264": 0.16, "In3": 0.13, "As11": 0.07}}]}, "end": {"iao_charges": {"H263": -0.26, "H264": -0.21, "Al140": 1.24, "Ga8": 0.61, "In3": 0.65}}}, "ends_in_HSE06": {"start": [{"atom": "H263", "bonds_angstrom": {"H264": 0.753}}, {"atom": "H264", "bonds_angstrom": {"H263": 0.753}}, {"atom": "Al140", "bonds_angstrom": {"O175": 1.719, "O178": 1.752, "O123": 1.757, "O169": 1.769}, "bond_angles_degrees": [99.9, 103.4, 104.8, 107.9, 111.0, 127.7]}, {"atom": "Ga8", "bonds_angstrom": {"O175": 1.892, "O120": 1.903, "As16": 2.451, "As15": 2.476, "In3": 3.052}}, {"atom": "In3", "bonds_angstrom": {"O123": 2.296, "As14": 2.669, "As11": 2.776, "Ga8": 3.052}, "bond_angles_degrees": [94.4, 101.4, 107.1, 113.1, 118.2, 122.2]}], "end": [{"atom": "H263", "bonds_angstrom": {"Al144": 1.692, "Al140": 1.827}, "bond_angles_degrees": [97.4]}, {"atom": "H264", "bonds_angstrom": {"In3": 1.847}}, {"atom": "Al140", "bonds_angstrom": {"O175": 1.749, "O178": 1.77, "O123": 1.818, "H263": 1.827, "O169": 1.88}}, {"atom": "Ga8", "bonds_angstrom": {"O175": 1.866, "O120": 1.899, "As16": 2.44, "As15": 2.48}, "bond_angles_degrees": [80.3, 100.6, 101.3, 110.2, 121.6, 126.2]}, {"atom": "In3", "bonds_angstrom": {"H264": 1.847, "O123": 2.113, "As14": 2.587, "As11": 2.628}, "bond_angles_degrees": [86.5, 94.8, 98.8, 113.4, 114.1, 131.7]}]}, "near_atoms_in_HSE06_angstrom": {"start": {"H264": [0.31, 0.81, -0.68], "H263": [0.79, 0.26, -0.88], "In3": [-0.15, -1.53, 0.84], "Al140": [-1.35, -0.61, -2.0], "O123": [-0.14, -1.77, -1.44], "Ga8": [-2.28, 0.66, 0.84], "O175": [-2.26, 0.49, -1.05], "Al144": [0.74, 1.44, -2.66], "As16": [-0.65, 2.15, 1.89], "O119": [2.54, 1.8, -0.02], "O251": [0.18, 2.77, -1.59], "As11": [2.39, -1.13, 1.9], "O178": [-0.6, 0.41, -3.2], "In19": [0.84, 0.51, 3.34], "In1": [1.17, 3.38, 0.22], "O216": [2.36, 0.6, -2.59], "Al225": [0.63, -2.76, -2.64], "Al161": [3.44, 1.51, -1.48], "O169": [-2.66, -1.43, -2.85], "As15": [-3.57, -1.16, 1.92], "O120": [-3.66, 1.87, 0.36], "Al220": [-3.59, 1.86, -1.42], "As14": [-0.78, -3.91, 1.87], "O232": [-0.34, -2.39, -4.08], "O118": [1.81, -4.5, -0.14], "Al221": [-3.85, -0.29, -3.49], "Al237": [-2.09, -2.41, -4.18], "O240": [-2.88, 0.71, -4.61]}, "top, those over 0.1 Å from the start": {"H264": [0.0, 0.0, 0.0], "H263": [0.26, 0.45, -0.98], "In3": [0.16, -1.74, 0.73], "O123": [-0.2, -1.93, -1.45], "Al144": [0.62, 1.34, -2.51], "As11": [2.45, -1.1, 1.98], "O178": [-0.65, 0.31, -3.28]}, "end, those over 0.1 Å from the start": {"H264": [-0.72, -0.7, 0.89], "H263": [0.25, 0.37, -1.15], "In3": [0.43, -2.11, 0.61], "Al140": [-1.15, -0.56, -1.88], "O123": [-0.11, -1.98, -1.43], "Al144": [0.63, 1.29, -2.52], "As11": [2.41, -1.06, 1.97], "O178": [-0.62, 0.26, -3.36], "Al225": [0.67, -2.83, -2.72], "O169": [-2.55, -1.46, -2.75], "O118": [1.73, -4.39, -0.15], "Al221": [-3.74, -0.33, -3.41]}}, "run_times": ["r²SCAN relaxation in our DFT code (262 atoms): 176 s on 16 vCPUs (AMD EPYC).", "r²SCAN single point with a search for lower states in our DFT code, 5 runs (261 to 263 atoms): 114 to 461 s each on 32 vCPUs (AMD EPYC, Intel Xeon).", "sketches of the reaction's routes from a model of springs: 5 s on 2 vCPUs (AMD EPYC).", "searches for saddles and their ends with a learned potential, and not DFT (263 atoms): 72 s on one shared H100.", "r²SCAN single point in our DFT code, 4 runs (263 atoms): 70 to 300 s each on 16 vCPUs (AMD EPYC, Intel Xeon).", "r²SCAN relaxation of a reaction's end in our DFT code, 9 runs (261 to 263 atoms): 147 to 355 s each on 16 vCPUs (AMD EPYC, AMD EPYC 9755, Intel Xeon, Intel Xeon 6975P-C).", "r²SCAN elastic band in our DFT code, 3 runs (263 atoms): 790 to 3,138 s each on 32 vCPUs (AMD EPYC, Intel Xeon).", "HSE06 relaxation in our DFT code (262 atoms): 330 s on 32 vCPUs (AMD EPYC).", "HSE06 single point with a search for lower states in our DFT code (262 atoms): 55 s on one H200.", "HSE06 relaxation of a reaction's end in our DFT code, 2 runs (263 atoms): 318 to 368 s each on 32 vCPUs (AMD EPYC, Intel Xeon).", "HSE06 elastic band in our DFT code (263 atoms): 172 s on one H100.", "HSE06 single point with a search for lower states in our DFT code, 4 runs (261 to 263 atoms): 55 to 58 s each on one H100.", "HSE06 relaxation of a reaction's end in our DFT code (261 atoms): 33 s on one H100.", "HISS single point with a search for lower states in our DFT code, 5 runs (261 to 263 atoms): 68 to 76 s each on one H100.", "RPBE single point with a search for lower states in our DFT code, 5 runs (261 to 263 atoms): 85 to 327 s each on 32 vCPUs (AMD EPYC, Intel Xeon).", "r²SCAN+rVV10 single point with a search for lower states in our DFT code, 5 runs (261 to 263 atoms): 99 to 237 s each on 32 vCPUs (AMD EPYC, AMD EPYC 9755, Intel Xeon).", "r²SCAN displacements of hydrogen in our DFT code, 3 runs (263 atoms): 712 to 829 s each on 16 vCPUs (Intel Xeon)."]}